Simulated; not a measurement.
{"formula": "Sr2InTeO6", "space_group": "P2_1/c", "property": "band gap", "method": {"name": "HSE06, without phonons or spin–orbit coupling, but for the values that name the coupling", "program": "dft", "known_error": "In our tests HSE06 closed several narrow gaps, of up to 0.3 eV, and an optical one of 0.75 eV. A zero can also be false where the real crystal has a lower symmetry."}, "notes": ["The calculation keeps the crystal's symmetry, so it could miss a gap that needs orbitals or charges to order, or atoms to pair."], "caution": "The crystal's structure or ground state is in some doubt; see the notes after the results.", "structure": {"cell": {"a": 5.798, "b": 5.856, "c": 10.049, "beta": 125.15}, "sites": [["Sr", "4e", 0.258, 0.0353, 0.75], ["In", "2a", 0, 0, 0], ["Te", "2d", 0.5, 0, 0.5], ["O", "4e", 0.1835, 0.0203, 0.2588], ["O", "4e", 0.2619, 0.7064, 0.0388], ["O", "4e", 0.3371, 0.2225, 0.041]], "relaxed_in": "r²SCAN", "starting_structure": "a calculated one from the Alexandria database"}, "values": {"band_gap_eV": 0.0, "band_gap_with_spin_orbit_eV": 0.0}, "ground_state": {"method": "r²SCAN", "program": "dft", "energy_above_hull_meV_per_atom": 102, "band_gap_eV": 0.0, "band_gap_with_spin_orbit_eV": 0.0, "magnetic_order": "none"}, "notes_on_the_results": {"notes": ["When HSE06 is made self-consistent with spin–orbit coupling, there is still no gap.", "The remaining notes are on the crystal's structure and ground state.", "By the formula's charges, its Te has a partly filled s shell, so in the real crystal those ions may split into two valences and open a gap. In our tests BaBiO₃, SrBiO₃ and BiO₂ were metals with one Bi site, but had gaps in lower forms with two."]}, "run_times": {"this_property": ["HSE06 single point with band energies (20 atoms, 60 k-points, bands at 9 k-points): 42 s on 16 vCPUs (AMD EPYC).", "r²SCAN+SOC single point with band energies (20 atoms, 96 k-points, with a search for the band edges over many further k-points): 32 s on 16 vCPUs (AMD EPYC).", "HSE06+SOC single point with band energies (20 atoms, 60 k-points, bands at 2 k-points): 6.2 min on 16 vCPUs (AMD EPYC).", "Together these used 2.0 vCPU-hours."]}}